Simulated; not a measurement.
{"formula": "Hf2Au8Al", "space_group": "Immm", "property": "Mössbauer parameters", "of": {"nucleus": "197Au"}, "method": {"name": "r²SCAN", "program": "dft", "known_error": "Those of linear gold(I) were 11 to 38% too small, and those of square-planar gold(III) up to 1.9 mm/s off, most of all where the measured one is near zero."}, "notes": ["Spin–orbit coupling is left out, which can move the gradients at and beside Hf and Au. In our tests it moved some heavy elements' by next to nothing, and Bi's in Bi₂Se₃ by over half.", "The line was fitted to shifts from −1.47 to +2.45 mm/s, so one outside that range may be further off."], "structure": {"cell": {"a": 4.737, "b": 6.642, "c": 12.623}, "sites": [["Hf", "4i", 0, 0, 0.2017], ["Au", "4g", 0, 0.2128, 0], ["Au", "4j", 0.5, 0, 0.3314], ["Au", "8l", 0, 0.2866, 0.3677], ["Al", "2c", 0.5, 0.5, 0]], "relaxed_in": "r²SCAN", "starting_structure": "a calculated one from the Alexandria database"}, "values": {"sites": {"Au1": {"isomer_shift_mm_per_s": null, "quadrupole_splitting_mm_per_s": -0.57, "Vzz_1e21_V_per_m2": -4.99, "asymmetry": 0.69, "Vzz_axis": "along c"}, "Au2": {"isomer_shift_mm_per_s": null, "quadrupole_splitting_mm_per_s": 1.67, "Vzz_1e21_V_per_m2": 15.1, "asymmetry": 0.52, "Vzz_axis": "along a"}, "Au3": {"isomer_shift_mm_per_s": null, "quadrupole_splitting_mm_per_s": 1.85, "Vzz_1e21_V_per_m2": 16.9, "asymmetry": 0.42, "Vzz_axis": "towards a neighbouring Hf"}}}, "ground_state": {"method": "r²SCAN", "program": "dft", "energy_above_hull_meV_per_atom": 57, "magnetic_order": "none"}, "notes_on_the_results": {"notes": ["The parameters are for atoms at rest. Velocities are for the γ ray of 77.3 keV. The splitting has the sign of eQVzz, for the ground level's tabulated quadrupole moment Q of +547 mb (Stone, IAEA, INDC(NDS)-0833, 2021). A site's number counts its element's sites in the structure's order.", "At Au1 the isomer shift comes out as +2.14 mm/s.", "At Au2 the isomer shift comes out as +1.65 mm/s.", "At Au3 the isomer shift comes out as +4.28 mm/s.", "By Löwdin's projections in the DFT code, Au1's d orbitals hold 9.65 electrons, and dxy + dx²−y² − (dxz + dyz)/2 − dz² is +0.06, with z along the axis of Vzz; Au2's d orbitals hold 9.63 electrons, and dxy + dx²−y² − (dxz + dyz)/2 − dz² is +0.03, with z along the axis of Vzz; Au3's d orbitals hold 9.59 electrons, and dxy + dx²−y² − (dxz + dyz)/2 − dz² is −0.04, with z along the axis of Vzz. These counts move charge from anions to cations, so they compare only between sites with like neighbours, and to about 0.03 electron. A positive imbalance makes Vzz more positive, but uneven p orbitals, which aren't counted, often outweigh it.", "The isomer shift is against a source in Pt, from the density at the nucleus by a straight line that is fitted to the measured shifts of 12 sites. It misses those by nearly a fifth of their range, so the shift isn't given as a value."]}, "run_times": {"this_property": ["r²SCAN single point with electric field gradients (11 atoms, 1,024 k-points): 71 s on 4 vCPUs (Intel Xeon).", "r²SCAN single point with electric field gradients on a coarser k-mesh as a check (11 atoms, 480 k-points): 89 s on 4 vCPUs (Intel Xeon).", "r²SCAN single point (11 atoms, 480 k-points): 62 s on 4 vCPUs (Intel Xeon).", "Together these used 15 vCPU-minutes."]}}